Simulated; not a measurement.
{"material": "YRh₂ on GaP(001)", "family": "metallic compounds on III–V and II–VI semiconductors", "design": {"semiconductor": "GaP", "face": "(001)", "contact": "YRh2"}, "name": "YRh₂ on GaP(001)", "semiconductor": "GaP", "semiconductor_face": "(001)", "contact": "YRh2", "contact_structure": "relaxed from COD 1537870", "contact_space_group": "Fd-3m", "spin": "none, so any magnetic order is left out", "terminating_element": null, "segregated_element": null, "method": "Periodic cells of alternating semiconductor and contact, each with two interfaces and its own orientation of the contact, which takes the strain. The learned potential PET-MAD chose each cell's endings and arrangement. Our DFT code then relaxed all but the semiconductor's middle in r²SCAN (PAW, 480 eV). A barrier joins r²SCAN's Fermi level to the bulk's HSE06 band edges through the electrostatic potential in that middle, with spin–orbit coupling in the valence edge. It and the interface energy are means of the cell's two interfaces. The interface energy is against the bulk semiconductor and the strained contact, whose strain energy is the learned potential's, at the chemical potentials given, which are in the middle of any range that is left free, and against the pure element for any added atoms. That with no reservoir has each cell at the potentials that favour it least, of those that the two crystals allow. A relaxation has settled once its forces are under 0.12 eV/Å and the next step promises under 0.03 eV, or once they are under 0.35 eV/Å and two steps have gained under 0.03 eV.", "check_against_measurements": {"summary": "This method failed its comparison with measurements on such contacts. Against 47 published barriers of cleanly laid contacts on III–V crystals, nearly all pure metals and two on an antimony-covered face, it was 0.30 eV off (root mean square), and 0.19 eV too low on average. The difference between two contacts on one crystal was 0.22 eV off, which is worse than the 0.17 eV of predicting none, though the difference between two semiconductors under one metal did beat that. These compounds, the ordered alloys and interface energies are unchecked. So these values are this method's, and aren't known to be a real contact's.", "properties": {}}, "notes": ["every interface is clean and at 0 K; the search lets the outer 3 to 4 Å of each crystal mix, which for a reactive metal can take up most or all of the contact, as that may be only 11 Å thick", "the search is short and can miss the lowest arrangement, and the barriers have no image lowering or band bending", "the k-mesh is shifted to leave out the zone's centre, so states at a band's very edge aren't sampled; a negative barrier means that the Fermi level lies in the band, and its size is rough", "VASP supplied the band edges' small steps from the k-mesh to the true extrema, and the spin–orbit shift"], "caution": "Some of these results are doubtful; see the notes after them.", "electron_barrier_eV": 1.14, "hole_barrier_eV": 1.09, "hse06_band_gap_eV": 2.23, "interface_energy_J_per_m2": -0.47, "interface_energy_with_no_reservoir_J_per_m2": 0.28, "values_are": "means over the cells", "cells_without_a_result": 0, "barrier_standard_error_eV": 0.14, "barrier_standard_error_is": "from the 0.14 eV by which such a contact's cells usually scatter", "chemical_potentials_against_the_elements_eV": {"Ga": -0.53, "P": -0.53, "Y": -1.18, "Rh": -0.59}, "cells": [{"contact_face": "(100)", "contact_strains_percent": [2.8, 2.8], "area_angstrom2": 59.4, "formula": "Ga31P36Rh27Y16", "electron_barrier_eV": 1.14, "hole_barrier_eV": 1.09, "interface_energy_J_per_m2": -0.47, "depth_of_the_deepest_atom_whose_bonding_differs_from_the_bulks_angstrom": 4.1, "k_mesh": [4, 4, 1], "largest_force_eV_per_angstrom": 0.083, "relaxation_settled": true, "thickest_mixed_layer_angstrom": 3.3, "contact_atoms": 43, "contact_atoms_over_3.6_angstrom_from_the_semiconductors": 17, "structure_from_the_learned_potential": {"lattice_angstrom": [[7.707, 0.0, 0.0], [0.0, 7.707, 0.0], [4.521, -2.289, 35.563]], "species": ["Rh", "Rh", "Rh", "Rh", "Y", "Y", "P", "P", "Rh", "Rh", "Y", "Y", "Rh", "Rh", "P", "P", "Ga", "Ga", "Y", "Ga", "Ga", "P", "P", "P", "P", "Ga", "Ga", "Ga", "Ga", "P", "P", "P", "P", "Ga", "Ga", "Ga", "Ga", "P", "P", "P", "P", "Ga", "Ga", "Ga", "Ga", "P", "P", "P", "P", "Ga", "Ga", "Ga", "Ga", "P", "P", "P", "P", "Ga", "Ga", "Ga", "Ga", "P", "P", "P", "P", "Ga", "Ga", "Ga", "Ga", "P", "P", "P", "P", "Ga", "Ga", "Ga", "Rh", "Y", "P", "Rh", "P", "Rh", "P", "P", "Y", "Y", "Rh", "Rh", "Rh", "Rh", "Y", "Y", "Rh", "Rh", "Rh", "Rh", "Y", "Y", "Rh", "Rh", "Rh", "Rh", "Y", "Y", "Rh", "Rh", "Rh", "Rh", "Y", "Y"], "cartesian_positions_angstrom": [[3.461, 6.196, -14.113], [5.465, 0.308, -14.021], [1.511, 4.247, -14.141], [-0.38, 2.244, -14.01], [6.299, 5.168, -13.56], [2.786, 1.52, -13.553], [-0.703, 0.529, -12.267], [1.9, 5.732, -12.409], [3.578, 4.131, -12.182], [5.462, 2.142, -11.483], [4.436, -0.648, -11.327], [0.562, 3.176, -11.465], [-0.172, 5.982, -11.076], [1.572, 0.2, -11.473], [5.658, 4.522, -11.001], [3.061, 1.872, -10.821], [6.43, 1.838, -9.173], [1.313, 5.883, -9.012], [3.853, 3.8, -9.228], [1.329, 1.778, -8.873], [6.41, 5.733, -8.811], [5.804, 0.017, -7.648], [1.845, 3.852, -7.497], [1.89, 7.658, -7.528], [5.899, 3.766, -7.489], [3.864, 3.86, -6.083], [3.875, 0.006, -6.198], [0.016, 3.854, -6.034], [-0.028, -0.005, -6.152], [3.854, 5.781, -4.769], [3.854, 1.927, -4.769], [0.0, 5.781, -4.769], [0.0, 1.927, -4.769], [5.781, 1.927, -3.406], [5.781, 5.781, -3.406], [1.927, 1.927, -3.406], [1.927, 5.781, -3.406], [5.781, 3.854, -2.044], [5.781, 0.0, -2.044], [1.927, 3.854, -2.044], [1.927, 0.0, -2.044], [0.0, 0.0, -0.681], [0.0, 3.854, -0.681], [3.854, 0.0, -0.681], [3.854, 3.854, -0.681], [0.0, 1.927, 0.681], [0.0, 5.781, 0.681], [3.854, 1.927, 0.681], [3.854, 5.781, 0.681], [1.927, 5.781, 2.044], [1.927, 1.927, 2.044], [5.781, 5.781, 2.044], [5.781, 1.927, 2.044], [1.927, 0.0, 3.406], [1.927, 3.854, 3.406], [5.781, 0.0, 3.406], [5.781, 3.854, 3.406], [3.854, 3.854, 4.769], [3.854, 0.0, 4.769], [7.708, 3.854, 4.769], [7.708, 0.0, 4.769], [3.893, 5.763, 6.203], [3.867, 1.938, 6.118], [7.695, 5.775, 6.151], [7.681, 1.931, 6.087], [1.906, 1.932, 7.374], [1.916, 5.698, 7.483], [5.793, 1.991, 7.483], [5.833, 5.71, 7.624], [5.773, 0.057, 8.818], [1.83, 0.054, 8.835], [1.762, 3.708, 8.921], [5.962, 3.788, 9.055], [3.84, 0.657, 10.002], [3.871, 3.266, 10.05], [7.561, 0.853, 10.15], [-0.001, 3.338, 10.546], [1.929, 5.728, 10.765], [3.803, 7.185, 12.148], [4.12, 1.956, 12.173], [6.456, 2.35, 12.152], [6.227, 7.719, 12.232], [2.396, 3.602, 12.531], [7.729, 5.968, 12.626], [5.075, 4.801, 13.04], [1.294, 0.909, 13.168], [0.202, 3.728, 13.598], [2.207, 5.733, 13.854], [4.134, 7.74, 14.292], [5.959, 1.887, 14.305], [3.249, 2.846, 15.139], [6.904, 6.834, 15.154], [4.087, 5.713, 15.894], [0.335, 1.988, 15.85], [6.123, 3.928, 15.854], [2.134, 7.647, 15.915], [5.075, 0.975, 17.055], [1.226, 4.828, 16.679], [6.05, 5.795, 17.766], [2.209, 1.946, 17.727], [4.22, 3.831, 17.779], [0.225, 7.805, 17.767], [7.038, 2.998, 18.616], [3.126, 6.675, 18.649], [0.34, 5.783, 19.527], [4.148, 1.893, 19.611], [2.233, 3.941, 19.52], [5.981, 7.68, 19.632], [1.269, 1.075, 20.272], [5.178, 4.901, 20.499]]}, "structure_relaxed_in_r2scan": {"lattice_angstrom": [[7.707, 0.0, 0.0], [0.0, 7.707, 0.0], [4.556, -2.288, 35.556]], "species": ["Rh", "Rh", "Rh", "Rh", "Y", "Y", "P", "P", "Rh", "Rh", "Y", "Y", "Rh", "Rh", "P", "P", "Ga", "Ga", "Y", "Ga", "Ga", "P", "P", "P", "P", "Ga", "Ga", "Ga", "Ga", "P", "P", "P", "P", "Ga", "Ga", "Ga", "Ga", "P", "P", "P", "P", "Ga", "Ga", "Ga", "Ga", "P", "P", "P", "P", "Ga", "Ga", "Ga", "Ga", "P", "P", "P", "P", "Ga", "Ga", "Ga", "Ga", "P", "P", "P", "P", "Ga", "Ga", "Ga", "Ga", "P", "P", "P", "P", "Ga", "Ga", "Ga", "Rh", "Y", "P", "Rh", "P", "Rh", "P", "P", "Y", "Y", "Rh", "Rh", "Rh", "Rh", "Y", "Y", "Rh", "Rh", "Rh", "Rh", "Y", "Y", "Rh", "Rh", "Rh", "Rh", "Y", "Y", "Rh", "Rh", "Rh", "Rh", "Y", "Y"], "cartesian_positions_angstrom": [[3.444, 6.221, -14.139], [5.428, 0.286, -14.014], [1.433, 4.234, -14.147], [-0.354, 2.23, -13.992], [6.224, 5.118, -13.554], [2.761, 1.522, -13.521], [-0.747, 0.571, -12.275], [1.893, 5.741, -12.489], [3.524, 4.122, -12.206], [5.446, 2.168, -11.493], [4.405, -0.635, -11.189], [0.54, 3.209, -11.404], [-0.235, 6.044, -11.17], [1.541, 0.261, -11.504], [5.619, 4.533, -11.003], [3.046, 1.92, -10.8], [6.433, 1.867, -9.152], [1.793, 6.165, -9.426], [3.814, 3.901, -9.225], [1.36, 1.864, -8.78], [6.594, 5.726, -8.871], [5.803, -0.012, -7.69], [1.851, 3.918, -7.486], [1.86, 7.674, -7.522], [5.909, 3.789, -7.503], [3.858, 3.852, -6.101], [3.852, 0.004, -6.23], [0.025, 3.851, -6.05], [-0.044, -0.006, -6.164], [3.854, 5.781, -4.769], [3.854, 1.927, -4.769], [0.0, 5.781, -4.769], [0.0, 1.927, -4.769], [5.781, 1.927, -3.406], [5.781, 5.781, -3.406], [1.927, 1.927, -3.406], [1.927, 5.781, -3.406], [5.781, 3.854, -2.044], [5.781, 0.0, -2.044], [1.927, 3.854, -2.044], [1.927, 0.0, -2.044], [0.0, 0.0, -0.681], [0.0, 3.854, -0.681], [3.854, 0.0, -0.681], [3.854, 3.854, -0.681], [0.0, 1.927, 0.681], [0.0, 5.781, 0.681], [3.854, 1.927, 0.681], [3.854, 5.781, 0.681], [1.927, 5.781, 2.044], [1.927, 1.927, 2.044], [5.781, 5.781, 2.044], [5.781, 1.927, 2.044], [1.927, 0.0, 3.406], [1.927, 3.854, 3.406], [5.781, 0.0, 3.406], [5.781, 3.854, 3.406], [3.854, 3.854, 4.769], [3.854, 0.0, 4.769], [7.708, 3.854, 4.769], [7.708, 0.0, 4.769], [3.889, 5.762, 6.198], [3.863, 1.941, 6.118], [7.686, 5.776, 6.149], [7.684, 1.932, 6.082], [1.902, 1.963, 7.394], [1.906, 5.707, 7.494], [5.794, 1.992, 7.485], [5.827, 5.705, 7.634], [5.757, 0.055, 8.824], [1.82, 0.066, 8.834], [1.754, 3.747, 8.93], [5.966, 3.777, 9.046], [3.822, 0.748, 9.961], [3.864, 3.363, 10.099], [7.566, 0.855, 10.152], [-0.0, 3.354, 10.555], [1.99, 5.726, 10.801], [3.862, 7.227, 12.136], [4.122, 1.936, 12.167], [6.442, 2.368, 12.153], [6.307, 7.744, 12.267], [2.382, 3.6, 12.536], [7.754, 5.917, 12.608], [5.059, 4.81, 12.968], [1.315, 0.907, 13.166], [0.196, 3.704, 13.595], [2.191, 5.735, 13.871], [4.131, 7.686, 14.301], [5.97, 1.899, 14.318], [3.274, 2.838, 15.117], [6.88, 6.831, 15.113], [4.106, 5.689, 15.932], [0.335, 1.974, 15.884], [6.095, 3.932, 15.868], [2.144, 7.673, 15.951], [5.078, 0.972, 17.037], [1.215, 4.824, 16.651], [6.043, 5.784, 17.804], [2.206, 1.931, 17.747], [4.244, 3.828, 17.815], [0.227, 7.806, 17.762], [7.033, 2.996, 18.636], [3.149, 6.645, 18.666], [0.349, 5.796, 19.509], [4.113, 1.863, 19.591], [2.242, 3.934, 19.514], [6.007, 7.684, 19.605], [1.256, 1.049, 20.271], [5.176, 4.883, 20.593]]}}], "notes_on_the_results": {"notes": ["in cell 1 the two interfaces together are rich in the semiconductor's anions, as the search could choose among a face's endings and add atoms; a real contact with fewer to draw on could have another barrier", "in its cell the two crystals have mixed, so the interface isn't abrupt: the barrier there is that of the mixed layer found, and not of the contact's own crystal and face, and the interface energy includes the heat of that reaction, as far as this thin cell and short search let it go", "the search could add or remove atoms at the chemical potentials given, as if from a reservoir, and the interface energy includes what that gained; had the two crystals been their only source, with pure elements left over, the same cells would give 0.28 J/m², or less if those elements reacted in turn"]}, "run_times": ["structure search with the learned potential PET-MAD, 2 runs (110 to 137 atoms): 712 to 735 s each on 16 vCPUs (AMD EPYC).", "r²SCAN relaxation in our DFT code (110 atoms): 107 s on 16 vCPUs (AMD EPYC).", "r²SCAN single point in our DFT code (110 atoms): 411 s on 16 vCPUs (AMD EPYC)."]}